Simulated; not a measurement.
{"formula": "Rb2Cu2TiS4", "space_group": "P4_2/mcm", "property": "each d shell's own U and V, and the gap and moments with them", "method": {"name": "linear response for U and V in r²SCAN, starting from the crystal as relaxed in r²SCAN", "program": "dft", "settings": {"element": "Ti"}, "run_in": "r²SCAN+U+V", "as_run": ["The DFT code calculated U and V by linear response in r²SCAN, without spin and with no atom moved, and repeated that until they were self-consistent."], "by_quantity": ["band gap: r²SCAN with its own U and V"], "in_general": "U, the repulsion within a d shell, and V, that with the ligands' p shells, come from their occupations' response to shifted levels, self-consistently in r²SCAN, on the ground state's structure and magnetic order. A U belongs to its functional and orbitals, here the 2+ ions'. Gaps missed measured ones by 0.4 eV on average in chlorides, bromides and chalcogenides, and 1 in oxides. MnF₂'s is over 3 eV too narrow. The DFT code calculates the states, their responses and each U and V. Our own scripts take means, gaps and orbitals' shares from its outputs, and the middle of any V that it gives only as a range.", "caveats": ["U and V are calculated, but the orbitals on which they act were chosen here partly for giving gaps nearer to some measured ones, perhaps including this crystal's."]}, "notes": ["The DFT code calculated U and V by linear response in r²SCAN, without spin and with no atom moved, and repeated that until they were self-consistent.", "The d shell is full on Cu, which gets no U, since a full shell barely responds."], "structure": {"cell": {"a": 5.591, "c": 13.294}, "sites": [["Rb", "4i", 0.2611, 0.2611, 0], ["Cu", "4e", 0, 0.5, 0.25], ["Ti", "2b", 0, 0, 0.25], ["S", "8o", 0.2387, 0.2387, 0.3454]], "relaxed_in": "r²SCAN", "starting_structure": "a measured one from the Crystallography Open Database"}, "values": {"mean_U_by_linear_response_in_r²SCAN_in_eV": 4.66, "mean_V_to_the_ligands_by_linear_response_in_r²SCAN_in_eV": 0.31, "band_gap_by_r²SCAN+U+V_in_eV": 1.96, "band_gap_by_r²SCAN+U_with_its_own_U_and_no_V_in_eV": 1.88, "largest_moment_of_an_atom_by_r²SCAN+U+V_in_μB": 0}, "notes_on_the_results": {"notes": ["U: Ti 4.66 eV. V: Ti–S 0.31 eV at 2.27 Å.", "Raising the d levels of one Ti atom drives electrons out of its shell at 0.643 per eV with the potential held, and at 0.159 once the other electrons have responded. U is roughly the difference of those two rates' reciprocals.", "Occupations of the natural d orbitals, out of 1: Ti, 2.39 electrons, 0.29 × 2, 0.27, 0.19, 0.16 of each spin.", "Band gap: U and V give 1.96 eV, the same U alone gives 1.88 eV, and plain r²SCAN gives 1.84 eV.", "Within 0.3 eV of the k-mesh's band edges, the valence band is 49% S p and 47% Cu d, and the conduction band 49% Ti d, 11% S p and 39% other orbitals. Here d is counted on the 2+ ions' orbitals, and the other orbitals are all the rest, such as s bands and the other cations' empty shells."]}, "run_times": {"this_calculation": ["r²SCAN+U+V self-consistent Hubbard parameters by DFPT with ground states and bands (18 atoms, 4 k-points, 9-point q-mesh): 4.4 min on 16 vCPUs (AMD EPYC)."]}}